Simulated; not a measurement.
{"formula": "PtIn2I8", "space_group": "C2/m", "property": "Bader charges", "method": {"name": "r²SCAN+rVV10, with Bader's analysis of the density", "program": "our DFT code", "known_error": "In our tests on over 100 crystals, our DFT code's and VASP's mean charges of an element differed by 0.01 e in the median, and by about 0.3 e at most, in perchlorates, where our DFT code's match a calculation with all the electrons."}, "notes": ["Sites are numbered by element in the order of the structure's list, and are given only where an element's atoms differ by 0.05 e or more.", "A Bader charge is not an oxidation state: in a salt it's usually smaller, and in an alloy it also counts how the atoms share the space.", "Our own script averages the atoms' charges, and gives any maximum of the density on a bond between two like atoms of a non-metal or metalloid to those atoms.", "The values leave out spin–orbit coupling."], "caution": "The crystal's structure or ground state is in some doubt; see the notes after the results.", "structure": {"cell": {"a": 14.207, "b": 8.226, "c": 7.861, "beta": 94.53}, "sites": [["Pt", "2a", 0, 0, 0], ["In", "4i", 0.2166, 0, 0.34], ["I", "4i", 0.1641, 0, 0.6617], ["I", "4i", 0.4023, 0, 0.3142], ["I", "8j", 0.1133, 0.2278, 0.1311]], "relaxed_in": "r²SCAN+rVV10", "starting_structure": "a calculated one, made by putting other elements into a structure from the Materials Project or the Crystallography Open Database and relaxing it with the learned potential PET-OMat"}, "values": {"mean_charges_e": {"Pt": 0.0, "In": 1.12, "I": -0.28}, "charges_of_unlike_sites_e": {"I1": -0.4, "I2": -0.39, "I3": -0.16}, "mean_basin_volumes_Å3": {"Pt": 24.3, "In": 22.0, "I": 48.1}}, "ground_state": {"method": "r²SCAN+rVV10", "program": "our DFT code", "energy_above_hull_meV_per_atom": 55, "magnetic_order": "none"}, "notes_on_the_results": {"notes": ["The remaining notes are on the crystal's structure and ground state.", "The crystal's relaxation moved far from the starting structure.", "In our tests on crystals of molecules, so narrow a gap in r²SCAN+rVV10 was typically 25 to 40% narrower than HSE06's."]}, "run_times": {"this_property": ["Our DFT code, r²SCAN+rVV10 single point with Bader charges (11 atoms, 90 k-points): 22 s on 16 vCPUs (Intel Xeon)."]}}